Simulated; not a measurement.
{"formula": "Hf2CrAl", "space_group": "P4/mmm", "property": "orbital make-up of the electronic states", "method": {"name": "r²SCAN, with Löwdin's projections of the states", "program": "our DFT code", "known_error": "In our tests on 61 crystals, our DFT code and VASP agreed within 0.05 eV on a centre and 1 point on a share nine times in ten, but another choice of orbitals often changes a share by 10 to 60% of itself, and typically moves a centre by 0.1 eV, or by 0.3 for an early metal's d and 0.7 for a metal's p."}, "notes": ["Our DFT code projects the states on free atoms' orbitals, made orthogonal by Löwdin's method, and our own script averages over energy, so counts and shares are approximate.", "A shell's centre is the mean energy of the middle 80% of its filled states, over all its element's atoms, and its marks are the means around their 10% and 90% points. Its count includes its share of the bonds, so a formally empty shell has one too.", "Energies are from the Fermi level, and states are counted down to −17 eV. A shell may have gaps between its marks, so its centre is a mean and needn't be a level. Weight in a distant band can pull a mark far out, and the centre too.", "Densities of states are of both spins, and are converged to about 5%, except beside narrow peaks and in dips. Those at the Fermi level are averaged over about 0.1 eV, so beside a steep edge they take in its tail.", "The rest of the states lies in shells that aren't named, such as most elements' outer s, or in no orbital, as between the atoms. Most metals' empty p shells aren't projected on, so their neighbours' counts and shares take in part of that weight.", "These states are calculated without spin–orbit coupling, which would split Hf 5d.", "The remaining notes are on the crystal's structure and ground state.", "r²SCAN puts the magnetic metals Cr, Fe and Co too low in energy beside many of their compounds, so one that has been made can seem unstable, most of all where that element is among its competing phases.", "r²SCAN can give a metal moments that are too large, or that the real one lacks, and can choose the wrong order."], "caution": "The crystal's structure or ground state is in some doubt; see the notes after the results.", "structure": {"cell": {"a": 3.295, "c": 6.505}, "sites": [["Hf", "2g", 0, 0, 0.2329], ["Cr", "1c", 0.5, 0.5, 0], ["Al", "1d", 0.5, 0.5, 0.5]], "relaxed_in": "r²SCAN", "starting_structure": "a calculated one from the Alexandria database"}, "values": {"filled_shells": {"Hf 5d": {"electrons_per_atom": 3.1, "centre_eV": -2.04, "lower_mark_eV": -4.4, "upper_mark_eV": -0.5}, "Cr 3d": {"electrons_per_atom": 5.2, "centre_eV": -1.36, "lower_mark_eV": -2.8, "upper_mark_eV": -0.3}, "Al 3p": {"electrons_per_atom": 2.4, "centre_eV": -2.77, "lower_mark_eV": -6.1, "upper_mark_eV": -0.7}}, "states_at_the_fermi_level_per_eV_per_atom": 0.61, "mean_states_per_eV_per_atom_in_ranges_from_the_fermi_level": {"−1.5 to 0 eV": 1.08, "−0.3 to 0 eV": 0.79, "0 to 0.3 eV": 0.46, "0 to 1.5 eV": 0.64}, "shares_at_the_fermi_level_percent": {"Cr 3d": 51, "Hf 5d": 36, "Al 3p": 7, "the rest": 5}, "states_at_the_fermi_level_per_eV_per_atom_of_its_element": {"Hf 5d": 0.44, "Cr 3d": 1.25, "Al 3p": 0.18}}, "ground_state": {"method": "r²SCAN", "program": "our DFT code", "energy_above_hull_meV_per_atom": 121, "magnetic_order": "ferromagnetic", "kind_of_order_is_decided_in_this_method": false}, "notes_on_the_results": {"notes": ["Within 1.5 eV of the Fermi level the density of states, per eV and atom and averaged over about 0.1 eV, is highest (1.47) at −1.05 eV. It stays above half of that from −2.63 to −0.12 eV, which reaches beyond those 1.5 eV. Within 1.5 eV of the Fermi level it is lowest (0.38) at +0.40 eV.", "The remaining notes are on the crystal's structure and ground state.", "The magnetic order is undecided, since the lowest states are too close to rank with confidence."]}, "run_times": {"this_property": ["Our DFT code, r²SCAN single point with density of states (4 atoms, 726 k-points, 4,000-point k-mesh for the density of states, spin-polarised): 2.8 min on 4 vCPUs (Intel Xeon)."]}}